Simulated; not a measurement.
{"formula": "CaBi2SnO6", "space_group": "R3", "property": "band gap", "method": {"name": "HSE06, without phonons or spin–orbit coupling, but for the values that name the coupling", "program": "dft", "known_error": "In our tests on 56 compounds of Tl, Pb or Bi, HSE06 without spin–orbit coupling missed the measured gap by 0.5 eV on average, and was usually too wide."}, "notes": ["HSE06's band edges were sought on its k-mesh, at points where the ground state's bands lie at or near their edges, and where its own levels pointed to a narrower gap. So a place that symmetry doesn't fix is usually taken from those bands, and is only rough.", "The change that spin–orbit coupling makes to the gap is from HSE06 made self-consistent with it.", "In our tests on 16 gaps under 4 eV, HSE06 with the coupling was 0.2 eV narrower than measured on average, and it can be 1 eV narrower in an ionic crystal.", "Coordinates of k are in the reciprocal axes of the conventional cell."], "structure": {"cell": {"a": 5.89, "c": 14.804}, "sites": [["Ca", "3a", 0, 0, 0], ["Bi", "3a", 0, 0, 0.2175], ["Bi", "3a", 0, 0, 0.717], ["Sn", "3a", 0, 0, 0.5082], ["O", "9b", 0.0111, 0.4187, 0.7793], ["O", "9b", 0.033, 0.7551, 0.6069]], "relaxed_in": "r²SCAN", "starting_structure": "a calculated one from the Alexandria database"}, "values": {"band_gap_eV": 4.23, "gap_type": "indirect", "valence_top_at": "near k = (0.19, 0, 1.33)", "conduction_bottom_at": "zone-boundary point k = (0, 0.5, 1)", "least_direct_gap_eV": 4.32, "least_direct_gap_at": "zone-boundary point k = (0, 0.5, 1)", "band_gap_with_spin_orbit_eV": 3.7, "least_direct_gap_with_spin_orbit_eV": 3.76}, "ground_state": {"method": "r²SCAN", "program": "dft", "energy_above_hull_meV_per_atom": 39, "band_gap_eV": 3.5, "band_gap_with_spin_orbit_eV": 3.0, "magnetic_order": "none"}, "run_times": {"this_property": ["HSE06 single point with band energies, 2 runs (10 atoms): 9 s (3×3×3 k-mesh, bands at 4 k-points) and 18 s (50 k-points, bands at 3 k-points) on 16 vCPUs (AMD EPYC).", "HSE06+SOC single point with band energies (10 atoms, 3×3×3 k-mesh, bands at 4 k-points): 2.1 min on 16 vCPUs (AMD EPYC).", "Together these used 41 vCPU-minutes."]}}